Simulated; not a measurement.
{"material": "amorphous Ge₂₄Ag₉Te₆₇", "nominal_atomic_percent": {"Ag": 9.0, "Ge": 24.0, "Te": 67.0}, "how_its_cells_were_made": "The learned potential PET-MAD-S 1.6 cooled 6 melts of about 100 atoms (starting temperature 900 to 1000 K) at 6.9 to 7.8 K/ps, under 1 GPa and with its pressure corrected to DFT's, to 45% of their starting temperature, and then to 300 K in a few ps. VASP, in r²SCAN+rVV10 without spin, then relaxed each glass's atoms and volume at 0 K. The melts were cooled under a load, which was chosen to bring six trial glasses near their measured densities. So fast a quench leaves more disorder than a real glass has, and the composition may really crystallise or unmix.", "cell": "Number 5 of 6. One cell's values scatter about the glass's.", "atoms_in_the_cell": {"Ag": 8, "Ge": 24, "Te": 66}, "structure": {"method": "A learned potential's quench, last relaxed in r²SCAN+rVV10 by our DFT code.", "cubic_cell_side_angstrom": 14.626, "positions_angstrom": {"Ag": [[3.78, 8.43, 11.07], [8.37, 4.93, 9.68], [4.87, 14.62, 11.23], [0.7, 9.68, 0.53], [7.07, 6.89, 13.81], [0.64, 13.38, 1.73], [13.37, 2.13, 1.61], [2.97, 6.82, 13.61]], "Ge": [[10.11, 5.09, 1.53], [4.88, 3.72, 6.56], [13.65, 6.43, 0.56], [10.02, 8.41, 10.93], [1.7, 14.57, 9.17], [8.57, 3.3, 7.26], [1.48, 6.95, 2.99], [12.35, 10.96, 8.89], [9.79, 10.89, 11.65], [10.72, 9.49, 3.01], [1.64, 4.37, 12.07], [4.75, 13.28, 4.57], [9.34, 2.76, 3.93], [4.39, 13.96, 2.09], [10.23, 2.27, 12.14], [12.24, 12.79, 3.41], [4.23, 2.42, 14.39], [14.02, 7.75, 10.93], [8.12, 14.41, 12.93], [9.44, 6.87, 5.29], [9.6, 10.96, 6.06], [5.32, 0.84, 5.91], [6.96, 11.59, 14.11], [11.94, 13.81, 13.28]], "Te": [[9.61, 11.97, 3.47], [4.98, 5.63, 2.99], [9.52, 11.07, 14.37], [11.26, 5.5, 3.83], [13.87, 8.29, 2.54], [8.01, 7.68, 9.36], [1.02, 5.97, 5.43], [11.72, 0.82, 3.39], [0.5, 9.92, 7.72], [5.05, 11.82, 8.34], [13.18, 13.31, 6.74], [0.56, 11.86, 4.29], [4.05, 5.32, 11.37], [10.48, 1.23, 14.53], [11.48, 9.16, 5.62], [1.32, 1.34, 1.35], [3.82, 8.15, 3.04], [3.85, 13.9, 13.95], [5.55, 9.52, 0.26], [6.57, 8.49, 11.62], [1.31, 13.09, 13.21], [9.75, 11.71, 8.63], [6.77, 12.36, 11.63], [5.11, 1.89, 2.33], [13.49, 1.28, 5.51], [12.48, 11.31, 11.58], [7.57, 4.51, 5.15], [1.13, 9.69, 10.44], [6.88, 13.62, 1.14], [8.33, 8.13, 3.08], [3.11, 9.59, 13.53], [3.34, 6.89, 8.79], [12.85, 12.3, 0.82], [6.35, 1.92, 12.63], [7.85, 0.5, 4.7], [2.26, 0.38, 6.65], [9.49, 0.33, 10.64], [5.09, 5.28, 0.18], [5.48, 6.34, 7.12], [9.5, 7.4, 0.42], [2.34, 11.11, 2.25], [2.64, 2.21, 10.26], [10.63, 6.29, 12.42], [12.19, 4.17, 0.17], [7.09, 10.01, 6.22], [1.43, 5.35, 0.81], [12.05, 8.16, 9.19], [0.23, 5.49, 10.02], [9.56, 0.91, 6.82], [13.41, 8.45, 13.43], [6.37, 2.98, 8.78], [8.17, 3.37, 1.54], [14.31, 3.87, 3.95], [12.49, 3.28, 11.32], [12.3, 2.52, 8.63], [6.1, 11.09, 3.91], [6.03, 14.59, 8.43], [2.25, 2.7, 3.58], [3.1, 12.62, 10.29], [8.46, 4.3, 12.37], [10.64, 4.77, 7.96], [2.29, 3.39, 7.7], [2.6, 8.54, 6.45], [14.25, 0.64, 12.57], [2.8, 12.19, 6.1], [13.69, 14.28, 9.4]]}}, "density": {"method": "The volume that VASP's r²SCAN+rVV10 gave after the learned potential's quench.", "known_error": "It was about 4% under the measured density in 32 chalcogenide glasses and films.", "g_per_cm3": 5.85}, "thermal_conductivity": {"method": "Calculated by the harmonic theory of Allen and Feldman, in r²SCAN+rVV10 without spin, by our plane-wave PAW DFT code. That relaxed the cell's atoms again at its volume, to 0.003 eV/Å, and found its force constants by perturbation theory, at 420 eV and Γ. They were interpolated to 4×4×4 wavevectors. The long-ranged forces of the Born charges are left out in this cell, where the filled and empty levels at that k-point, which may be a defect's, lie within 0.5 eV, and the levels there are smeared by 0.05 eV. A mode's diffusivity sums its couplings to the others by the heat flux, and we gave that sum's delta function a Gaussian's standard deviation of 0.29 meV, which is four spacings of the lower half of the modes. The modes have Bose–Einstein statistics, and the structure is frozen at every temperature. Anharmonicity, the long free paths of sound waves, any electrons' heat and a film's interfaces are left out.", "known_error": "It usually reads low, and it failed its check on changes. For about 35 chalcogenide glasses and films at room temperature, it gave a median of about 0.75 of the measured value, and 0.6 to 1.15 for eight in ten. Most bulk selenides read about 0.7, as did Ge₂Sb₂Te₅, the best-measured film, while one laboratory's films and two Te-rich glasses mostly read high. It followed the changes among bulk Ge–Ga–Se glasses, but among like tellurides it did worse than assuming none. Other temperatures are unchecked, and many such glasses soften or crystallise below 600 K.", "at_300_k_w_per_m_k": 0.155, "along_x_y_and_z_at_300_k_w_per_m_k": [0.153, 0.16, 0.153], "by_temperature_w_per_m_k": {"100 K": 0.147, "150 K": 0.152, "200 K": 0.154, "250 K": 0.155, "300 K": 0.155, "400 K": 0.156, "500 K": 0.156, "600 K": 0.156}}, "run_times": ["r²SCAN+rVV10 relaxation, perturbation theory and Allen–Feldman sums in our DFT code (98 atoms): 4,241 s on 16 vCPUs (AMD EPYC)."]}